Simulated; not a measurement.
{"formula": "BaFe2(PO4)2", "space_group": "P1", "property": "orbital make-up of the electronic states", "method": {"name": "r²SCAN+U (U = 2.5 eV on Fe), with Löwdin's projections of the states", "program": "our DFT code", "known_error": "In our tests on eleven compounds of Cr to Ni, VASP's U, which acts on other orbitals than our DFT code's, gave the d states 1 to 9 points more of the valence edge, in one made the lowest empty state another band's, and moved the d states' centre up by up to 0.4 eV and the anion's p down by up to 0.6 in the five where those were compared, while another choice of orbitals often changes a share by 10 to 60% of itself."}, "notes": ["Our DFT code projects the states on free atoms' orbitals, made orthogonal by Löwdin's method, and our own script averages over energy, so counts and shares are approximate.", "A shell's centre is the mean energy of the middle 80% of its filled states, over all its element's atoms, and its marks are the means around their 10% and 90% points. Its count includes its share of the bonds, so a formally empty shell has one too.", "What a shell has below the lowest energy that is counted, as in the 2s bands of N, O and F, is left out, so its count can be short.", "Energies are from the valence-band top, and states are counted down to −12 eV, or −17 for Ba 5p. A shell may have gaps between its marks, so its centre is a mean and needn't be a level. Weight in a distant band can pull a mark far out, and the centre too.", "The U lowers the filled states of the shell that it acts on and raises the empty ones, so these figures depend on its size.", "The shares of the highest filled and the lowest empty state are means over any states that are degenerate with them. Those within 0.3 eV can differ, since a flatter band nearby can outweigh that state.", "The rest of the states lies in shells that aren't named, such as most elements' outer s, or in no orbital, as between the atoms. Most metals' empty p shells aren't projected on, so their neighbours' counts and shares take in part of that weight.", "The empty d shell of Ba is projected on for the shares, and not for the counts.", "The d shell of Ba is wide enough to take in part of the neighbours' states, so its weight in the filled states can be too high.", "These states are calculated without spin–orbit coupling, which would split Ba 5p.", "The remaining notes are on the crystal's structure and ground state.", "In our tests on oxides, the gap in r²SCAN with a U missed measured ones by 0.5 eV on average, and was about as often too wide as too narrow.", "r²SCAN+U can choose the wrong magnetic order, or give one to a crystal that really has none.", "With a U, an order of the d orbitals can distort a crystal far more than it really does."], "caution": "The crystal's structure or ground state is in some doubt; see the notes after the results.", "structure": {"cell": {"a": 4.882, "b": 4.887, "c": 8.27, "alpha": 73.25, "beta": 73.7, "gamma": 60.16}, "sites": [["Ba", "1a", 0, 0, 0], ["Fe", "1a", 0.1736, 0.1595, 0.4894], ["Fe", "1a", 0.8272, 0.8335, 0.5102], ["P", "1a", 0.4178, 0.4208, 0.7272], ["P", "1a", 0.5768, 0.5699, 0.2721], ["O", "1a", 0.1421, 0.4267, 0.6648], ["O", "1a", 0.2464, 0.8391, 0.335], ["O", "1a", 0.3631, 0.3589, 0.9209], ["O", "1a", 0.4231, 0.7505, 0.6581], ["O", "1a", 0.5653, 0.2433, 0.3321], ["O", "1a", 0.6503, 0.6386, 0.0785], ["O", "1a", 0.7421, 0.147, 0.6606], ["O", "1a", 0.8448, 0.5562, 0.3472]], "relaxed_in": "r²SCAN+U (U = 2.5 eV on Fe)", "starting_structure": "a calculated one from the Materials Project"}, "values": {"filled_shells": {"Ba 5p": {"electrons_per_atom": 6.0, "centre_eV": -11.79, "lower_mark_eV": -11.9, "upper_mark_eV": -11.2}, "Fe 3d": {"electrons_per_atom": 6.2, "centre_eV": -3.44, "lower_mark_eV": -6.3, "upper_mark_eV": -0.5}, "P 3p": {"electrons_per_atom": 1.1, "centre_eV": -6.57, "lower_mark_eV": -8.0, "upper_mark_eV": -3.7}, "O 2p": {"electrons_per_atom": 5.1, "centre_eV": -4.37, "lower_mark_eV": -8.0, "upper_mark_eV": -1.9}}, "shares_within_0.3_eV_of_the_valence_band_top_percent": {"Fe 3d": 88, "O 2p": 10, "the rest": 1}, "shares_within_0.3_eV_of_the_conduction_band_bottom_percent": {"Fe 3d": 92, "O 2p": 4, "P 3p": 1, "the rest": 3}, "shares_of_the_highest_filled_state_percent": {"Fe 3d": 89, "O 2p": 10, "the rest": 1}, "shares_of_the_lowest_empty_state_percent": {"Fe 3d": 92, "O 2p": 3, "Ba 5d": 1, "P 3p": 1, "the rest": 3}}, "ground_state": {"method": "r²SCAN+U", "program": "our DFT code", "energy_above_hull_meV_per_atom": 0, "magnetic_order": "antiferromagnetic"}, "notes_on_the_results": {"notes": ["The highest energy at which Ba 5p holds most of the states is −11.63 eV, and the next band begins 1.55 eV above that.", "The remaining notes are on the crystal's structure and ground state.", "The crystal's relaxation began in space group R-3 with 13 atoms in the primitive cell, and didn't keep that symmetry.", "The electrons with a U may settle in several states, and this is the lowest that a search found in this cell."]}, "run_times": {"this_property": ["Our DFT code, r²SCAN+U single point with density of states, 2 runs (26 atoms, 72 k-points, 588-point k-mesh for the density of states, spin-polarised): 2.9 to 13 min each on 16 vCPUs.", "Of these, the runs added for the analysis of the shells used 46 vCPU-minutes.", "Of these, the runs added for the analysis of the band edges used 3.4 vCPU-hours."]}}